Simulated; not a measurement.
{"formula": "GdSBr", "space_group": "P2_1/c", "property": "effective masses", "method": {"name": "r²SCAN+rVV10 without spin–orbit coupling or phonons, as the bare bands' conductivity masses, averaged over each edge's carriers at 300 K", "program": "The DFT code and BoltzTraP2 26.3.1"}, "notes": ["A carrier's mass is the harmonic mean over directions.", "The distance to the next band is the least at one k-point, among the states within 0.1 eV of the edge.", "Spin–orbit coupling on its heavy atoms can change the masses markedly.", "The moments are held in their order, which a real crystal may have lost at 300 K. Another order, even of nearly the same energy, can halve or double a heavy mass.", "Values are capped at 50 mₑ. A heavier mass is only rough, and the interpolation's noise can make it far too light.", "Coordinates of k are in the reciprocal axes of the conventional cell.", "The remaining notes are on the crystal's structure and ground state.", "The gap in r²SCAN+rVV10 is typically 20 to 30% too narrow, by our tests.", "r²SCAN+rVV10 can choose the wrong magnetic order, or give one to a crystal that really has none."], "caution": "Some of these results are doubtful; see the notes after them.", "structure": {"cell": {"a": 6.783, "b": 6.93, "c": 6.786, "beta": 99.21}, "sites": [["Gd", "4e", 0.1803, 0.0372, 0.2903], ["S", "4e", 0.0577, 0.7393, 0.5077], ["Br", "4e", 0.4161, 0.117, 0.7126]], "relaxed_in": "r²SCAN+rVV10", "starting_structure": "a calculated one from the Materials Project"}, "values": {"electron_mass_mₑ": 6.3, "electron_masses_by_direction_mₑ": {"along c": 3.2, "along b": 7.6, "normal to the bc plane": 31}, "electron_density_of_states_mass_mₑ": 5.5, "effective_density_of_conduction_states_at_300_K_per_cm3": 3.2e+20, "conduction_bottom_at": "Γ", "distance_to_the_next_conduction_band_of_its_spin_eV": 0.04, "hole_mass_mₑ": 1.0, "hole_masses_by_direction_mₑ": {"along c": 0.35, "along b": 6.4, "normal to the bc plane": "over 50"}, "hole_density_of_states_mass_mₑ": 6.2, "effective_density_of_valence_states_at_300_K_per_cm3": 3.9e+20, "valence_top_at": "near k = (0.21, 0.34, 0)", "distance_to_the_next_valence_band_of_its_spin_eV": 0.0}, "ground_state": {"method": "r²SCAN+rVV10", "program": "dft", "energy_above_hull_meV_per_atom": 0, "magnetic_order": "antiferromagnetic", "kind_of_order_is_decided_in_this_method": false}, "notes_on_the_results": {"notes": ["The valence band comes within 0.02 eV of its top at a point near k = (0, 0.4, 0) too.", "Holes, whose edge lies at a point near k = (0.21, 0.34, 0): 0.35 mₑ along c, 6.39 along b and 130 normal to the bc plane, with a harmonic mean of 1.00. Their band comes within 0.02 eV of that edge at a point near k = (0, 0.4, 0). Their density-of-states mass, with all bands and valleys, is 6.23 mₑ. At the edge's own wavevector, the next band of its spin lies 0.12 eV lower. Among the states within 0.1 eV of the edge, that vertical distance falls to zero.", "HSE06 puts the valence top near k = (0.33, 0.33, 0), so the holes' masses may differ from these.", "The remaining notes are on the crystal's structure and ground state.", "The magnetic order is undecided, since the lowest states are too close to rank with confidence."], "on_the_method": {"known_error": "We have no test on magnets or on bands as narrow as its electrons', whose masses depend strongly on the functional, and whose real carriers often hop as small polarons."}}, "run_times": {"this_property": ["r²SCAN+rVV10 single point with band energies, 7 runs (12 atoms, 126 k-points, spin-polarised): from 13 s (bands at 1 k-point) to 2.4 min (bands at 320 k-points) on 16 vCPUs, summing to 6.2 min.", "BoltzTraP2, band interpolation and Boltzmann transport (12 atoms, 36 bands, 808 irreducible k-points): 62 s on 4 vCPUs (AMD EPYC).", "Together these used 1.7 vCPU-hours."]}}